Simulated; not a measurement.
{"formula": "Pt4CuZnAl2", "space_group": "R-3m", "property": "Bader charges", "method": {"name": "r²SCAN, with Bader's analysis of the density", "program": "our DFT code", "known_error": "In our tests on over 100 crystals, our DFT code's and VASP's mean charges of an element differed by 0.01 e in the median, and by about 0.3 e at most, in perchlorates, where our DFT code's match a calculation with all the electrons."}, "notes": ["Sites are numbered by element in the order of the structure's list, and are given only where an element's atoms differ by 0.05 e or more.", "A Bader charge is not an oxidation state: in a salt it's usually smaller, and in an alloy it also counts how the atoms share the space.", "Our own script averages the atoms' charges, and gives any maximum of the density on a bond between two like atoms of a non-metal or metalloid to those atoms.", "Electrons between the atoms, as in an electride, count as an atom's unless the density has a maximum there.", "The values leave out spin–orbit coupling."], "values": {"mean_charges_e": {"Pt": -1.35, "Cu": 0.35, "Zn": 0.69, "Al": 2.18}, "charges_of_unlike_sites_e": {"Pt1": -1.32, "Pt2": -1.38}, "mean_basin_volumes_Å3": {"Pt": 20.6, "Cu": 10.1, "Zn": 9.7, "Al": 4.9}}, "structure": {"cell": {"a": 4.294, "c": 21.062}, "sites": [["Pt", "6c", 0, 0, 0.1255], ["Pt", "6c", 0, 0, 0.3758], ["Cu", "3a", 0, 0, 0], ["Zn", "3b", 0, 0, 0.5], ["Al", "6c", 0, 0, 0.2522]], "relaxed_in": "r²SCAN", "starting_structure": "a calculated one from the Alexandria database"}, "ground_state": {"method": "r²SCAN", "program": "our DFT code", "energy_above_hull_meV_per_atom": 59, "magnetic_order": "none"}, "run_times": {"this_property": ["Our DFT code, r²SCAN single point with Bader charges (8 atoms, 864 k-points): 29 s on 4 vCPUs (AMD EPYC)."]}}